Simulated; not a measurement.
{"formula": "Rh2MnSn", "space_group": "Fm-3m", "property": "surface energy and work function", "of": {"face": "(1 1 0)", "termination": "Rh2MnSn, with Rh2MnSn at 2.21 Å beneath it as cut"}, "method": {"name": "r²SCAN on a slab", "program": "dft", "known_error": "In our r²SCAN tests on four faces of Fe and Ni, work functions were 0.25 to 1.0 eV too low, and Fe's mean surface energy matched measurement; other magnets' are untested."}, "notes": ["The slab was started in the crystal's magnetic order, and no other was tried at the face.", "The surface stress is rough: in our test on one face of a metal, it went from 0.8 to 1.9 N/m with the mesh and the thickness.", "The moments are sizes, for each element's outermost atoms, however deep those lie. Each is within a sphere whose radius is about 0.4 of its atom's shortest bond, so a change in that bond at the face changes the value by that alone.", "The cut breaks 14.5 Mn–Sn (3.13 Å), 14.5 Rh–Mn (2.71 Å), 14.5 Rh–Rh (3.13 Å) and 14.5 Rh–Sn (2.71 Å) bonds per nm², for the two new faces together.", "The slab is bare and stoichiometric. A learned potential (PET-OMat) chose its cut and starting positions, from which r²SCAN relaxed it. A reconstruction may have been missed, and no other thickness was tried.", "The values leave out spin–orbit coupling.", "The remaining notes are on the crystal's structure and ground state.", "r²SCAN can give a metal moments that are too large, or that the real one lacks, and can choose the wrong order."], "values": {"surface_energy_J_per_m2": 1.56, "work_function_eV": 4.59, "tensile_surface_stress_averaged_over_directions_N_per_m": 3.1, "outer_atoms_move_out_from_slab_middle_A": {"Rh": -0.15, "Mn": 0.04, "Sn": 0.15}, "moment_within_spheres_of_topmost_atoms_μB": {"Rh": 0.25, "Mn": 4.23}, "their_moment_within_spheres_in_the_crystal_μB": {"Rh": 0.52, "Mn": 4.01}}, "structure": {"cell": {"a": 6.253}, "sites": [["Rh", "8c", 0.25, 0.25, 0.25], ["Mn", "4a", 0, 0, 0], ["Sn", "4b", 0.5, 0.5, 0.5]], "relaxed_in": "r²SCAN", "starting_structure": "a measured one from the Crystallography Open Database", "slab": {"atoms": 20, "thickness_A": 11.1, "surface_cell": {"a": 4.42, "b": 6.25, "gamma": 90.0}}}, "ground_state": {"method": "r²SCAN", "program": "dft", "energy_above_hull_meV_per_atom": 0, "magnetic_order": "ferromagnetic"}, "run_times": {"this_property": ["The learned potential PET-OMat, first guess at the structure, which DFT may not use (4 atoms): 7 s on 4 vCPUs (AMD EPYC).", "The learned potential PET-OMat, screening and relaxations of candidate slabs, 3 runs (at most 96 atoms): from 22 s (1 face) to 57 s (8 faces) on 16 vCPUs (AMD EPYC), summing to 1.7 min.", "r²SCAN relaxation in a fixed cell, 5 runs (spin-polarised, cell with vacuum): from 24 s (12 atoms, 81 k-points, 4 steps) to 90 s (32 atoms, 36 k-points, 4 steps) on 16 vCPUs (AMD EPYC), summing to 4.1 min.", "r²SCAN single point, 7 runs (spin-polarised): from 25 s (12 atoms, 169 k-points, cell with vacuum) to 96 s (32 atoms, 81 k-points, cell with vacuum) on 16 vCPUs (AMD EPYC), summing to 7.0 min.", "r²SCAN single point, 3 runs (4 atoms, spin-polarised): from 65 s (3,042 k-points) to 2.1 min (3,510 k-points) on 4 vCPUs (AMD EPYC), summing to 4.4 min.", "Together these used 3.7 vCPU-hours.", "These runs were for 5 cuts of its faces together."]}}